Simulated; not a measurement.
{"formula": "K2NbO2F3", "space_group": "Pnma", "property": "refractive index and optical absorption", "method": {"name": "r²SCAN by independent particles, moved to HSE06's gap, without excitons, local fields, phonons or spin–orbit coupling", "program": "dft", "known_error": "In our tests on 54 crystals with direct gaps over 1.2 eV, it missed the refractive index measured below the gap by 3% on average, while Abbe numbers were about a quarter too high, and absorption near the edge was often only half the measured."}, "notes": ["The onsets share the error of HSE06's gap. In our tests on 35 oxides of early transition metals to which it gave over 4 eV, HSE06's gap was always wider than the measured one, mostly an edge of absorption, by 1.0 eV on average.", "Coordinates of k are in the reciprocal axes of the conventional cell.", "The remaining notes are on the crystal's structure and ground state.", "In a wide-gap oxide of Ti, V, Nb, Ta, Mo or W, the gap in r²SCAN is typically 0 to 15% below the measured edge of absorption, by our tests."], "structure": {"cell": {"a": 7.607, "b": 5.682, "c": 11.902}, "sites": [["K", "4c", 0.016, 0.25, 0.24], ["K", "4c", 0.1444, 0.25, 0.5824], ["Nb", "4c", 0.1398, 0.25, 0.9347], ["O", "4a", 0, 0, 0], ["O", "4c", 0.0473, 0.25, 0.7986], ["F", "4c", 0.2812, 0.25, 0.0947], ["F", "8d", 0.1712, 0.5127, 0.3988]], "relaxed_in": "r²SCAN", "starting_structure": "a measured one from the Crystallography Open Database"}, "values": {"refractive_index_at_long_wavelengths": 1.66, "electronic_permittivity": 2.74, "refractive_index_at_589_nm": 1.68, "refractive_index_at_589_nm_by_polarisation": {"along a": 1.62, "along b": 1.69, "along c": 1.73}, "birefringence_at_long_wavelengths": 0.102, "birefringence_at_589_nm": 0.112, "abbe_number": 35, "onset_of_direct_absorption_at_1_per_μm_eV": 4.75, "onset_above_band_gap_eV": 0.0, "onset_of_direct_absorption_at_10_per_μm_eV": 5.0, "direct_absorption_at_589_nm_per_μm": 0, "efficiency_of_an_ideal_solar_cell_0.5_μm_thick_by_direct_absorption_percent": 0.0}, "ground_state": {"method": "r²SCAN", "program": "dft", "energy_above_hull_meV_per_atom": 0, "magnetic_order": "none"}, "notes_on_the_results": {"notes": ["Every transition is moved up by 1.07 eV, which makes the least direct gap 4.75 eV, as in HSE06. That is also its band gap.", "The transition across r²SCAN's least direct gap, at the zone-boundary point k = (0.5, 0, 0.5), is weak: its Kane energy 2|p|²/m is 0.29 eV, as a mean over polarisations (0.00 along a, 0.87 along b and 0.00 along c). Several states lie at each end, and the Kane energy is summed over those at one end. The first transition at that point whose mean Kane energy is 1 eV or more lies 0.26 eV higher.", "Some polarisation reaches 1 per μm at 4.75 eV, and at 6.14 eV all of them do, a spread of 1.39 eV. By axis, it is first reached at 5.51 eV along a, 4.75 eV along b and 6.06 eV along c.", "Up to 12 eV, the mean ε₂, smoothed by 0.1 eV, has 7 peaks, of which the lowest in energy and the most prominent are 1.1 at 5.1 eV, 4.9 at 6.3 eV, 3.2 at 7.7 eV and 3.8 at 8.3 eV.", "The remaining notes are on the crystal's structure and ground state.", "The crystal's relaxation began in space group Pna2_1 with 32 atoms in the primitive cell, and ended within 0.03 Å of the higher symmetry of space group Pnma."]}, "run_times": {"this_property": ["HSE06 single point with band energies (32 atoms, 18 k-points, bands at 8 k-points): 61 s on 16 vCPUs (AMD EPYC).", "r²SCAN single point with independent-particle optics (32 atoms, 36 k-points, 18-point k-mesh for the optics, 253 bands, k·p interpolation between the k-points): 2.8 min on 4 vCPUs (AMD EPYC).", "r²SCAN single point with independent-particle optics (32 atoms, 36 k-points, 1 k-point for the optics, 79 empty bands): 86 s on 4 vCPUs (AMD EPYC).", "Together these used 33 vCPU-minutes."]}}